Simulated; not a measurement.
{"formula": "LaPdGa2Al", "space_group": "I-4m2", "property": "orbital make-up of the electronic states", "method": {"name": "r²SCAN, with Löwdin's projections of the states", "program": "our DFT code", "known_error": "In our tests on 61 crystals, our DFT code and VASP agreed within 0.05 eV on a centre and 1 point on a share nine times in ten, but another choice of orbitals often changes a share by 10 to 60% of itself, and typically moves a centre by 0.1 eV, or by 0.3 for an early metal's d and 0.7 for a metal's p."}, "notes": ["Our DFT code projects the states on free atoms' orbitals, made orthogonal by Löwdin's method, and our own script averages over energy, so counts and shares are approximate.", "A shell's centre is the mean energy of the middle 80% of its filled states, over all its element's atoms, and its marks are the means around their 10% and 90% points. Its count includes its share of the bonds, so a formally empty shell has one too.", "Energies are from the Fermi level, and states are counted down to −12 eV, or −17 for La 5d, Ga 4s, Ga 4p and Al 3p. A shell may have gaps between its marks, so its centre is a mean and needn't be a level. Weight in a distant band can pull a mark far out, and the centre too.", "Densities of states are of both spins, and are converged to about 5%, except beside narrow peaks and in dips. Those at the Fermi level are averaged over about 0.1 eV, so beside a steep edge they take in its tail.", "The rest of the states lies in shells that aren't named, such as most elements' outer s, or in no orbital, as between the atoms. Most metals' empty p shells aren't projected on, so their neighbours' counts and shares take in part of that weight.", "The d shell of La is wide enough to take in part of the neighbours' states, so its weight in the filled states and at the Fermi level can be too high.", "The f shell of La is empty in the free atom, so its count is mixed in from other states, and its weight in the filled states and at the Fermi level depends much on the projection."], "structure": {"cell": {"a": 4.247, "c": 10.929}, "sites": [["La", "2a", 0, 0, 0], ["Pd", "2c", 0, 0.5, 0.25], ["Ga", "4e", 0, 0, 0.384], ["Al", "2d", 0, 0.5, 0.75]], "relaxed_in": "r²SCAN", "starting_structure": "a calculated one from the Alexandria database"}, "values": {"filled_shells": {"La 5d": {"electrons_per_atom": 2.1, "centre_eV": -2.12, "lower_mark_eV": -6.8, "upper_mark_eV": -0.2}, "La 4f": {"electrons_per_atom": 0.1, "centre_eV": -1.65, "lower_mark_eV": -4.7, "upper_mark_eV": -0.2}, "Pd 4d": {"electrons_per_atom": 9.2, "centre_eV": -3.09, "lower_mark_eV": -4.4, "upper_mark_eV": -1.6}, "Ga 4s": {"electrons_per_atom": 1.0, "centre_eV": -6.83, "lower_mark_eV": -8.6, "upper_mark_eV": -2.4}, "Ga 4p": {"electrons_per_atom": 2.3, "centre_eV": -2.66, "lower_mark_eV": -6.7, "upper_mark_eV": -0.4}, "Al 3p": {"electrons_per_atom": 2.1, "centre_eV": -3.4, "lower_mark_eV": -7.8, "upper_mark_eV": -0.7}}, "states_at_the_fermi_level_per_eV_per_atom": 0.43, "mean_states_per_eV_per_atom_in_ranges_from_the_fermi_level": {"−1.5 to 0 eV": 0.57, "−0.3 to 0 eV": 0.53, "0 to 0.3 eV": 0.37, "0 to 1.5 eV": 0.27}, "shares_at_the_fermi_level_percent": {"La 5d": 35, "Ga 4p": 31, "Pd 4d": 11, "Al 3p": 10, "La 4f": 3, "Ga 4s": 3, "the rest": 6}, "states_at_the_fermi_level_per_eV_per_atom_of_its_element": {"La 5d": 0.76, "La 4f": 0.072, "Pd 4d": 0.23, "Ga 4s": 0.03, "Ga 4p": 0.34, "Al 3p": 0.21}}, "ground_state": {"method": "r²SCAN", "program": "our DFT code", "energy_above_hull_meV_per_atom": 89, "magnetic_order": "none"}, "notes_on_the_results": {"notes": ["Within 1.5 eV of the Fermi level the density of states, per eV and atom and averaged over about 0.1 eV, is highest (0.82) at −0.60 eV. It stays above half of that from −2.03 to +0.03 eV, which reaches beyond those 1.5 eV. Within 1.5 eV of the Fermi level it is lowest (0.18) at +1.35 eV."]}, "run_times": {"this_property": ["Our DFT code, r²SCAN single point with density of states (5 atoms, 9×9×9 k-mesh, 17×17×17 k-mesh for the density of states): 58 s on 4 vCPUs (AMD EPYC)."]}}